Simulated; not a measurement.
{"formula": "GeIrSe4", "space_group": "C2/m", "property": "one free layer's structure and bands, and the energy to peel it off the crystal", "method": {"name": "r²SCAN+rVV10", "program": "dft", "known_error": "Layers with moments or a Hubbard U are all but untested against measurement, and in our tests of r²SCAN+rVV10 on others its exfoliation energies lay within the wide scatter of measurements for three crystals and 35% under the one measurement for a fourth, and of gapless layers only graphene has been compared, whose work function it put 0.3 eV too low."}, "notes": ["The layer's values leave out spin–orbit coupling.", "r²SCAN can give a metal moments that the real one lacks, so the layer's may be false, and so may the bands that it has with them.", "The shortest contact between the crystal's layers is Se–Se.", "The layer was relaxed with about 14 Å of vacuum between its images, keeping its symmetry, and wasn't tested for distortions or unstable vibrations. Its cell is converged to about 0.3% by its stress, with any steps made between relaxations in fixed cells.", "The space group and the ground state are the bulk crystal's, as are the sizes of the errors in the later notes, though their warnings about the method hold for the layer too."], "caution": "Some of these results are doubtful; see the notes after them.", "structure": {"free_layer": {"layer_group_in_its_standard_setting": "p2/m11", "cell": {"a": 3.542, "b": 6.369, "gamma": 90.0}, "columns": ["element", "x", "y", "height_Å", "moment_within_its_sphere_μB"], "atoms": [["Ge", 0.0, 0.0, 0.0, 0.0], ["Ir", 0.5, 0.5, 0.0, 0.12], ["Se", 0.5, 0.8125, -1.455, 0.03], ["Se", 0.0, 0.3311, -1.363, 0.07], ["Se", 0.0, 0.6689, 1.363, 0.07], ["Se", 0.5, 0.1875, 1.455, 0.03]], "relaxed_in": "r²SCAN+rVV10"}, "bulk_crystal": {"cell": {"a": 11.465, "b": 3.634, "c": 6.394, "beta": 102.11}, "sites": [["Ge", "2a", 0, 0, 0], ["Ir", "2d", 0, 0.5, 0.5], ["Se", "4i", 0.119, 0, 0.3824], ["Se", "4i", 0.3743, 0, 0.137]], "relaxed_in": "r²SCAN+rVV10", "starting_structure": "a calculated one from the Alexandria database"}}, "values": {"exfoliation_energy_meV_per_Å2": 25.3, "exfoliation_energy_meV_per_atom": 98, "exfoliation_energy_from_a_better_stacking_meV_per_Å2": 31.8, "layer_band_gap_eV": 0.0, "layer_states_at_fermi_level_per_eV_per_atom": 0.76, "layer_work_function_eV": 5.9, "layer_magnetic_order": "ferromagnetic", "layer_net_moment_μB_per_formula_unit": 0.46, "layer_thickness_between_outermost_nuclei_Å": 2.91, "layer_strain_when_freed_percent": {"least": -2.5, "greatest": -0.4}, "layer_spacing_in_the_crystal_Å": 5.6, "shortest_contact_between_layers_Å": 3.52}, "ground_state": {"method": "r²SCAN+rVV10", "program": "dft", "energy_above_hull_meV_per_atom": 70, "magnetic_order": "none"}, "notes_on_the_results": {"notes": ["By an estimate from runs of rigid layers, the crystal would gain 6.5 meV/Å² by sliding its layers to another stacking.", "Unlike the crystal, the free layer has moments, from a start with parallel spins, which alone was tried."]}, "run_times": {"this_property": ["r²SCAN+rVV10 single point, 12 runs (6 atoms): from 13 s (144 k-points, spin-polarised, cell with vacuum) to 66 s (1,620 k-points) on 16 vCPUs, summing to 6.5 min.", "r²SCAN+rVV10 single point (6 atoms, 135 k-points, cell with vacuum): 23 s on 4 vCPUs (Intel Xeon).", "r²SCAN+rVV10 relaxation in a fixed cell, 5 runs (6 atoms, 135 k-points, spin-polarised, cell with vacuum): from 15 s (5 steps) to 33 s (4 steps) on 16 vCPUs, summing to 2.0 min.", "r²SCAN+rVV10 single point with band energies (6 atoms, 144 k-points, bands at 190 k-points, spin-polarised, cell with vacuum): 42 s on 16 vCPUs (Intel Xeon).", "Together these used 2.5 vCPU-hours."]}}